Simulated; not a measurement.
{"formula": "CaBeB14", "space_group": "Imma", "property": "spin–orbit splittings at the band edges", "method": {"name": "r²SCAN with spin–orbit coupling", "program": "dft", "known_error": "In our tests on 11 semiconductors with no atom heavier than tellurium, r²SCAN's split-off energies were typically 5% under the measured ones (in Carrier and Wei, arXiv:cond-mat/0403409), while its gaps are usually too narrow, and its spin splittings have had only one test against measurement (Sakano et al., arXiv:1205.3005)."}, "notes": ["The bands, and so the gap, were made self-consistent with spin–orbit coupling, with no atom moved.", "The crystal has an inversion, which with time reversal keeps every level twofold, so no band's spins are split.", "Coordinates of k are in the reciprocal axes of the conventional cell."], "structure": {"cell": {"a": 5.749, "b": 10.359, "c": 8.231}, "sites": [["Ca", "4e", 0, 0.25, 0.641], ["Be", "4c", 0.25, 0.25, 0.25], ["B", "8h", 0, 0.0896, 0.1678], ["B", "8h", 0, 0.1554, 0.3647], ["B", "8h", 0, 0.1655, 0.9684], ["B", "16j", 0.1615, 0.0581, 0.8396], ["B", "16j", 0.2463, 0.0806, 0.4529]], "relaxed_in": "r²SCAN", "starting_structure": "a calculated one from the Alexandria database"}, "values": {"r²SCAN_gap_without_the_coupling_eV": 0.91, "r²SCAN_gap_with_the_coupling_eV": 0.91, "valence_top_at": "near k = (0, 0, 0.47)", "conduction_bottom_at": "zone-boundary point k = (0.5, 0, 0.5)", "valence_spin_splitting_meV": 0, "valence_spin_splitting_coefficient_α_eV_Å": 0, "conduction_spin_splitting_meV": 0, "conduction_spin_splitting_coefficient_α_eV_Å": 0}, "ground_state": {"method": "r²SCAN", "program": "dft", "energy_above_hull_meV_per_atom": 1, "magnetic_order": "none"}, "notes_on_the_results": {"notes": ["Without the coupling, neither edge is a threefold level that lies clear of the other bands, so no split-off energy is given.", "The remaining notes are on the crystal's structure and ground state.", "At its size, the gap in r²SCAN is typically 20 to 40% too narrow, by our tests, and can be under half the real one."]}, "run_times": {"this_property": ["r²SCAN+SOC single point with band energies (32 atoms, 72 k-points, with a search for the band edges over many further k-points): 40 s on 16 vCPUs (Intel Xeon)."]}}